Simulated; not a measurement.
{"formula": "HfVTe4", "space_group": "P2/m", "property": "Bader charges", "method": {"name": "r²SCAN+rVV10, with Bader's analysis of the density", "program": "our DFT code", "known_error": "In our tests on over 100 crystals, our DFT code's and VASP's mean charges of an element differed by 0.01 e in the median, and by about 0.3 e at most, in perchlorates, where our DFT code's match a calculation with all the electrons."}, "notes": ["Sites are numbered by element in the order of the structure's list, and are given only where an element's atoms differ by 0.05 e or more.", "A Bader charge is not an oxidation state: in a salt it's usually smaller, and in an alloy it also counts how the atoms share the space.", "Our own script averages the atoms' charges, and gives any maximum of the density on a bond between two like atoms of a non-metal or metalloid to those atoms.", "Electrons between the atoms, as in an electride, count as an atom's unless the density has a maximum there.", "The values leave out spin–orbit coupling.", "The remaining notes are on the crystal's structure and ground state.", "r²SCAN+rVV10 can give a metal moments that are too large, or that the real one lacks, and can choose the wrong order."], "structure": {"cell": {"a": 6.67, "b": 3.813, "c": 6.641, "beta": 90.1}, "sites": [["Hf", "1a", 0, 0, 0], ["V", "1e", 0.5, 0.5, 0], ["Te", "2m", 0.3444, 0, 0.7459], ["Te", "2n", 0.1754, 0.5, 0.2656]], "relaxed_in": "r²SCAN+rVV10", "starting_structure": "a calculated one, made by putting other elements into a structure from the Materials Project or the Crystallography Open Database and relaxing it with the learned potential PET-OMat"}, "values": {"mean_charges_e": {"Hf": 1.75, "V": 1.16, "Te": -0.73}, "charges_of_unlike_sites_e": {"Te1": -0.69, "Te2": -0.77}, "mean_basin_volumes_Å3": {"Hf": 14.6, "V": 11.9, "Te": 35.6}}, "ground_state": {"method": "r²SCAN+rVV10", "program": "our DFT code", "energy_above_hull_meV_per_atom": 66, "magnetic_order": "ferromagnetic"}, "run_times": {"this_property": ["Our DFT code, r²SCAN+rVV10 single point with Bader charges (6 atoms, 512 k-points, spin-polarised): 39 s on 16 vCPUs (AMD EPYC)."]}}